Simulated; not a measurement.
{"subject": "Diffusion of one Pb adatom on Ag(110)", "series": ["Adatoms on Ag(110), in which the adatom changes", "Pb adatoms on metals' fcc (110) faces, in which the substrate's metal changes"], "substrate": "The cell has Ag₈₄ and one adatom, in 11.53 × 12.23 Å at 90°, and is 24.1 Å high. It was cut from the fcc crystal (a = 4.077 Å in r²SCAN+rVV10), with close-packed rows along x, and its lowest 36 atoms are held. The clean slab was relaxed in each semilocal method, also from one random shake, which found nothing lower by over 0.02 eV. No other reconstruction was tried, whatever the real face does.", "method": {"r²SCAN+rVV10": "Plane-wave PAW in the DFT code, with a cutoff of 450 eV (the middle of a smooth one), 3 × 3 k-points centred on Γ, Gaussian smearing of 0.15 eV extrapolated to zero, and a dipole correction. Sites and saddles were run without spin, unless a test of each found a lower magnetic state. Each site and saddle is converged to 0.03 eV/Å on DFT's own forces, and each saddle's DFT curvature along its path is negative or nearly zero, unless a doubt says otherwise. Forces had an SCF tolerance of 1e-6 eV an atom, which is looser than the default. Each energy had the default, and the program's search for lower electronic states.", "PBEsol": "Converged in the same way at its own lattice constant (-0.6%), with a cutoff of 420 eV. Its points began at r²SCAN+rVV10's, and it had no search of its own for other sites or paths.", "RPBE": "Converged in the same way at its own lattice constant (+3.3%), with a cutoff of 420 eV. Its points began at r²SCAN+rVV10's, and it had no search of its own for other sites or paths.", "search": "The learned potential PET-MAD-S v1.6.0, corrected to this case's 20 r²SCAN+rVV10 points, proposed the structures. From 7 unlike places it found 1 site and traced 2 paths between sites, and 2 exchanges with one surface atom, of which DFT followed the lowest if it came within about 0.6 eV of the hops. Every energy here is DFT's, but which sites a saddle joins, and the stability of each point in other directions, rest on that corrected potential.", "left_out": "The energies have no zero-point or thermal part, and no spin–orbit coupling. The cell is neutral, and the surface has no defects but those named."}, "known_errors": ["Against 87 measured barriers on flat faces, mostly of metals, r²SCAN+rVV10's median error is 26% (0.08 eV), more often too high than too low, which misses our mark of 20%. Between cases that share an adatom or a substrate and differ by over 0.1 eV, it has the right order in 169 of 186 pairs, with a mean error of 47% of the mean difference. The measurements have errors too, and those of different laboratories sometimes differ severalfold. On the 67 that all three have, the median errors are 25% in r²SCAN+rVV10, 26% in PBEsol and 19% in RPBE.", "Against 26 measured adsorption energies of metal atoms, nearly all on metals, r²SCAN+rVV10's median error is 26% (0.53 eV; always guessing the measured median gives 15%), and it binds too strongly in 21. That misses our mark of 10%.", "A harder search from other starts, begun on another potential, was made for 24 random cases of this sort. It changed none of 31 barriers by over 0.03 eV, and 2 more had a value in only one of the searches. Rearranged structures are only met by chance, and it met one over 0.1 eV below the usual search's lowest in 1 of those cases. In one its lowest site was 1.6 eV (20%) higher.", "In 15 random cases on flat metals, two more layers with a finer k-mesh and more vacuum changed barriers by a mean of 0.01 eV (2% of their mean size) and at most 0.03 eV, and adsorption energies by a mean of 0.04 eV (1% or less of their mean size) and at most 0.14 eV. In 1 case the larger cell gave no barrier. In one more the two cells' lowest sites were unlike structures, 2.8 eV apart.", "In 11 random cases on flat metals, a wider cell changed barriers by a mean of 0.01 eV (3% of their mean size) and at most 0.07 eV, and adsorption energies by a mean of 0.04 eV (1% of their mean size) and at most 0.11 eV. In one more the two cells' lowest sites were unlike structures, 1.1 eV apart."], "meanings": "An adsorption energy is from the clean slab and the free atom, and is negative where the atom binds. A barrier for hopping is the highest saddle on the lowest route that was found from the adatom's lowest site to a copy of it, less that site's energy. A structure counts as rearranged, and not as a site, if an atom of the slab has left its place, or if the adatom lies over 2 Å below where it would touch the slab from above (by covalent radii). In an exchange the adatom takes a surface atom's place, and that atom becomes the adatom. Its barrier also counts from the lowest site.", "energies_eV": {"barrier for hopping, in the easiest direction": {"r²SCAN+rVV10": 0.24, "PBEsol": 0.262, "RPBE": 0.193}, "barrier for hopping, in any other direction": {"r²SCAN+rVV10": 1.104, "PBEsol": 1.122, "RPBE": 0.897}, "barrier for exchange with a surface atom": {"r²SCAN+rVV10": 0.297, "PBEsol": 0.334, "RPBE": 0.234}, "adsorption energy": {"r²SCAN+rVV10": -3.536, "PBEsol": -3.757, "RPBE": -2.708}}, "agreement_between_methods": ["The barrier for hopping spans 0.069 eV among these 3 methods, or 30% of their mean size.", "The adsorption energy spans 1.049 eV among these 3 methods, or 31% of their mean size.", "Of the easiest hop and exchange, the easiest hop is lower in r²SCAN+rVV10, PBEsol and RPBE.", "They agree on the sign of each energy that more than one of them gives."], "rates_per_second": {"about": "At 25, 100, 250 and 400 °C, for crossing one copy of that saddle from the site that its barrier counts from, by transition-state theory with no tunnelling or recrossing. Every method takes r²SCAN+rVV10's prefactors, which treat the adatom alone, on a held slab, as a quantum harmonic oscillator. The prefactors haven't been checked against measurements, and an error of 0.1 eV in a barrier changes a rate 49-fold at 25 °C and 5.6-fold at 400 °C.", "hopping, in the easiest direction": {"prefactor": "1.0e12, 1.0e12, 1.0e12, 1.0e12 (from vibrations of 1.3, 2.1 and 2.4 THz at the site, and 2.3 and 2.6 THz across the saddle)", "r²SCAN+rVV10": "8.9e7, 5.8e8, 4.9e9, 1.6e10", "PBEsol": "3.8e7, 2.9e8, 3.0e9, 1.1e10", "RPBE": "5.5e8, 2.5e9, 1.4e10, 3.6e10", "fastest_over_slowest": "15, 8.5, 4.6, 3.3"}, "hopping, in any other direction": {"prefactor": "1.2e12, 1.2e12, 1.2e12, 1.2e12 (from vibrations of 1.3, 2.1 and 2.4 THz at the site, and 1.8 and 2.9 THz across the saddle)", "r²SCAN+rVV10": "2.5e-7, 1.4e-3, 2.7e1, 6.2e3", "PBEsol": "1.2e-7, 8.1e-4, 1.8e1, 4.6e3", "RPBE": "7.9e-4, 8.8e-1, 2.6e3, 2.2e5", "fastest_over_slowest": "6.4e3, 1.1e3, 1.5e2, 48"}, "exchange with a surface atom": {"prefactor": "1.0e12, 1.0e12, 1.0e12, 1.0e12 (assumed to be that for hopping in the easiest direction, so these rates may be tenfold off or more)", "r²SCAN+rVV10": "9.7e6, 9.9e7, 1.4e9, 6.0e9", "PBEsol": "2.3e6, 3.1e7, 6.1e8, 3.2e9", "RPBE": "1.1e8, 7.0e8, 5.6e9, 1.8e10", "fastest_over_slowest": "49, 22, 9.2, 5.6"}}, "routes_in_r²SCAN+rVV10": {"barrier for hopping, in the easiest direction": "The route runs along the close-packed rows. On the corrected potential the route has 1 move, of 2.9 Å, and advances by (2.9, 0.0) Å.", "barrier for hopping, in any other direction": "The route runs across the close-packed rows. On the corrected potential the route has 1 move, of 4.1 Å, and advances by (0.0, -4.1) Å.", "barrier for exchange with a surface atom": "On the corrected potential the Ag atom that is pushed out ends 5.1 Å from where the adatom was, across the close-packed rows."}, "sites_and_saddles_in_r²SCAN+rVV10": {"lowest site": {"place": "a hollow of the trough", "nearest_neighbours_A": "4 Ag at 2.92, 1 Ag at 2.95", "height_over_the_clean_slab's_outermost_atom_A": 1.5, "most_displaced_atom_of_the_slab": "Ag, by 0.12 Å", "adatom's_Bader_charge_e": 0.25, "adatom's_Hirshfeld_moment_muB": 0.0, "change_in_the_work_function_eV": 0.03, "atoms_around_the_adatom_A": "Pb 0.00 0.00 0.00; Ag -1.45 2.06 -1.47; Ag 1.45 2.06 -1.47; Ag 1.45 -2.06 -1.47; Ag -1.45 -2.06 -1.47; Ag 0.00 0.00 -2.95; Ag 2.87 0.00 -2.81; Ag -2.88 0.00 -2.81"}, "saddle of the hop in the easiest direction": {"energy_over_the_lowest_site_eV": 0.24, "place": "a long bridge, in the trough", "nearest_neighbours_A": "2 Ag at 2.74, 1 Ag at 3.13, 1 Ag at 3.14", "height_over_the_clean_slab's_outermost_atom_A": 1.51, "most_displaced_atom_of_the_slab": "Ag, by 0.26 Å", "adatom's_Bader_charge_e": 0.29, "adatom's_Hirshfeld_moment_muB": 0.0, "change_in_the_work_function_eV": -0.01, "adatom's_rough_share_of_the_motion_along_the_path": 0.94, "atoms_around_the_adatom_A": "Pb 0.00 0.00 0.00; Ag 0.00 2.30 -1.49; Ag 0.00 -2.30 -1.49; Ag 1.42 0.00 -2.80; Ag -1.42 0.00 -2.80; Ag 2.85 -2.05 -1.48; Ag -2.85 -2.04 -1.47; Ag 2.85 2.05 -1.48; Ag -2.85 2.05 -1.47"}, "saddle of the hop in another direction": {"energy_over_the_lowest_site_eV": 1.104, "place": "a short bridge, on a row", "nearest_neighbours_A": "1 Ag at 2.69, 1 Ag at 2.70", "height_over_the_clean_slab's_outermost_atom_A": 2.11, "most_displaced_atom_of_the_slab": "Ag, by 0.16 Å", "adatom's_Bader_charge_e": 0.34, "adatom's_Hirshfeld_moment_muB": 0.0, "change_in_the_work_function_eV": -0.12, "adatom's_rough_share_of_the_motion_along_the_path": 0.96, "atoms_around_the_adatom_A": "Pb 0.00 0.00 0.00; Ag -1.58 0.00 -2.18; Ag 1.59 0.00 -2.18; Ag 0.01 2.02 -3.41; Ag 0.01 -2.02 -3.41; Ag -1.43 4.06 -2.09; Ag -1.43 -4.06 -2.09; Ag 1.44 4.06 -2.09; Ag 1.44 -4.06 -2.09; Ag -4.35 0.00 -2.09"}, "saddle of the exchange": {"energy_over_the_lowest_site_eV": 0.297, "nearest_neighbours_A": "1 Ag at 2.78, 1 Ag at 2.85, 1 Ag at 2.91, 1 Ag at 3.09, 1 Ag at 3.16", "height_over_the_clean_slab's_outermost_atom_A": 1.27, "most_displaced_atom_of_the_slab": "Ag, by 1.12 Å, with its neighbours 1 Ag at 2.70, 1 Ag at 2.73, 1 Pb at 2.78, 1 Ag at 2.92, 1 Ag at 3.01, 1 Ag at 3.04 Å", "adatom's_Bader_charge_e": 0.25, "adatom's_Hirshfeld_moment_muB": 0.0, "change_in_the_work_function_eV": 0.01, "adatom's_rough_share_of_the_motion_along_the_path": 0.45, "atoms_around_the_adatom_A": "Pb 0.00 0.00 0.00; Ag -0.50 -2.63 -0.73; Ag -0.47 2.51 -1.25; Ag 1.01 0.41 -2.70; Ag 2.30 -1.65 -1.23; Ag -1.85 0.36 -2.54; Ag 2.40 2.39 -1.25; Ag -3.22 -1.70 -1.23"}, "end of the exchange": {"nearest_neighbours_A": "1 Ag at 2.90, 1 Ag at 2.94, 1 Ag at 2.96, 1 Ag at 2.99, 1 Ag at 3.02, 1 Ag at 3.20, 1 Ag at 3.30, 1 Ag at 3.39", "height_over_the_clean_slab's_outermost_atom_A": 0.53, "most_displaced_atom_of_the_slab": "Ag, by 2.86 Å, with its neighbours 1 Ag at 2.71, 1 Ag at 2.77, 1 Ag at 2.80, 1 Ag at 2.81, 1 Pb at 2.90 Å", "place": "in the place of the atom that it pushed out", "adatom's_Bader_charge_e": 0.24, "adatom's_Hirshfeld_moment_muB": 0.0, "change_in_the_work_function_eV": -0.06, "atoms_around_the_adatom_A": "Pb 0.00 0.00 0.00; Ag 1.56 -2.33 0.72; Ag -2.88 -0.25 -0.52; Ag -1.41 1.80 -1.88; Ag 1.50 1.79 -1.87; Ag 2.97 -0.23 -0.51; Ag -1.36 -2.26 -1.82; Ag 0.05 -0.24 -3.29; Ag 1.50 -2.30 -1.98; Ag 0.05 3.82 -0.54"}}, "clean_surface": {"work_function_eV": {"r²SCAN+rVV10": 4.19, "PBEsol": 4.29, "RPBE": 3.98}, "top_layer's_d_band_centre_from_the_Fermi_level_eV": {"r²SCAN+rVV10": {"Ag": -4.32}}}, "free_atom": {"moment_muB": {"r²SCAN+rVV10": 2.0, "PBEsol": 2.0, "RPBE": 2.0}, "has_fractional_occupations_in": ["PBEsol"]}, "run_times": ["r²SCAN+rVV10 relaxation of a bulk metal in the DFT code (1 atoms): 8 s on 8 vCPUs (AMD EPYC).", "r²SCAN+rVV10 relaxation of a clean slab (84 atoms): 518 s on 16 vCPUs (AMD EPYC).", "search for sites and paths on the learned potential PET-MAD-S v1.6.0 (85 atoms): 285 s on 8 vCPUs (AMD EPYC).", "r²SCAN+rVV10 single points that steer the search in the DFT code, 3 runs (85 atoms): 11 to 20 s each on one H100.", "search for sites and paths on the learned potential PET-MAD-S v1.6.0, corrected to the DFT points so far, 2 runs (85 atoms): 245 to 469 s each on 8 vCPUs (AMD EPYC, Intel Xeon).", "r²SCAN+rVV10 points that settle a minimum, and its search for lower states, in the DFT code, 2 runs (85 atoms): 43 to 51 s each on one H100.", "r²SCAN+rVV10 points that settle a saddle, and its search for lower states, in the DFT code, 4 runs (85 atoms): 47 to 59 s each on one H100.", "r²SCAN+rVV10 single point of a clean slab, with the search for lower states, in the DFT code (84 atoms): 584 s on 16 vCPUs (AMD EPYC).", "r²SCAN+rVV10 states of a free atom in the DFT code (1 atoms): 122 s on 8 vCPUs (AMD EPYC).", "r²SCAN+rVV10 single points for the adatom's vibrations in the DFT code, 3 runs (85 atoms): 24 to 25 s each on one H100.", "PBEsol relaxation of a bulk metal in the DFT code (1 atoms): 8 s on 8 vCPUs (AMD EPYC).", "PBEsol relaxation of a clean slab, 2 runs (84 atoms): 24 to 316 s each on 16 vCPUs (AMD EPYC).", "PBEsol single point of a clean slab, with the search for lower states, in the DFT code (84 atoms): 492 s on 16 vCPUs (AMD EPYC).", "PBEsol states of a free atom in the DFT code (1 atoms): 67 s on 8 vCPUs (AMD EPYC).", "PBEsol points that settle a minimum, and its search for lower states, in the DFT code (85 atoms): 47 s on one H100.", "PBEsol points that settle a saddle, and its search for lower states, in the DFT code, 4 runs (85 atoms): 37 to 42 s each on one H100.", "RPBE relaxation of a bulk metal in the DFT code (1 atoms): 8 s on 8 vCPUs (AMD EPYC).", "RPBE relaxation of a clean slab, 2 runs (84 atoms): 24 to 328 s each on 16 vCPUs (AMD EPYC).", "RPBE single point of a clean slab, with the search for lower states, in the DFT code (84 atoms): 362 s on 16 vCPUs (AMD EPYC).", "RPBE states of a free atom in the DFT code (1 atoms): 34 s on 8 vCPUs (AMD EPYC).", "RPBE points that settle a minimum, and its search for lower states, in the DFT code (85 atoms): 37 s on one H100.", "RPBE points that settle a saddle, and its search for lower states, in the DFT code, 4 runs (85 atoms): 30 to 36 s each on one H100."]}